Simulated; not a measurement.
{"formula": "BaGa12O19", "space_group": "P6_3mc", "property": "dielectric response", "method": {"name": "r²SCAN perturbation theory, at 0 K", "program": "dft", "known_error": "In our tests against measurements, in r²SCAN, electronic permittivities of main-group and closed-shell compounds were typically 4% too high (65 crystals), and static ones under 20 were 4% off (85, mostly measured at room temperature)."}, "notes": ["The indices and the reflectance, at normal incidence, hold well below the gap and above the vibrations, and the polarisability is by Clausius and Mossotti's relation. A single permittivity is a mean over directions, and the single index and the reflectance follow from the mean electronic permittivity. The principal indices are listed lowest first, and the birefringence is their spread.", "Tensors have x along a and y in the plane of a and b, and a Born tensor is that of the atom at its site's listed position, with a row for each direction of the field. An element's sites are numbered in the structure's order.", "The listed frequencies are harmonic, at Γ and transverse, with each degenerate set given once. Stability away from Γ wasn't calculated.", "The static permittivity is for a cell that keeps its shape, so it leaves out any part from a piezoelectric strain.", "The remaining notes are on the crystal's structure and ground state.", "The gap in r²SCAN is typically 20 to 30% too narrow, by our tests."], "values": {"static_permittivity": 13.3, "electronic_permittivity": 3.94, "ionic_permittivity": 9.39, "refractive_index": 1.98, "principal_refractive_indices": [1.969, 1.991, 1.991], "birefringence": 0.022, "reflectance_below_the_gap": 0.109, "electronic_polarisability_Å3_per_formula_unit": 39.7, "static_permittivity_tensor": [[12.3, 0, 0], [0, 12.3, 0], [0, 0, 15.4]], "electronic_permittivity_tensor": [[3.96, 0, 0], [0, 3.96, 0], [0, 0, 3.88]], "born_charges_e": [{"site": "Ba", "mean": 2.78, "tensor": [[2.67, 0, 0], [0, 2.67, 0], [0, 0, 3.0]]}, {"site": "Ga1", "mean": 3.15, "tensor": [[3.05, 0, 0], [0, 3.05, 0], [0, 0, 3.34]]}, {"site": "Ga2", "mean": 3.16, "tensor": [[3.14, 0, 0], [0, 3.14, 0], [0, 0, 3.19]]}, {"site": "Ga3", "mean": 3.03, "tensor": [[3.05, 0, 0], [0, 3.05, 0], [0, 0, 2.97]]}, {"site": "Ga4", "mean": 3.56, "tensor": [[3.46, 0, 0], [0, 3.46, 0], [0, 0, 3.75]]}, {"site": "Ga5", "mean": 3.45, "tensor": [[3.44, 0, 0], [0, 3.44, 0], [0, 0, 3.48]]}, {"site": "Ga6", "mean": 3.05, "tensor": [[3.06, 0, 0], [0, 3.06, 0], [0, 0, 3.02]]}, {"site": "Ga7", "mean": 3.13, "tensor": [[3.31, -0.09, 0.07], [-0.09, 3.21, -0.04], [0.18, -0.1, 2.88]]}, {"site": "Ga8", "mean": 3.15, "tensor": [[3.32, -0.08, -0.06], [-0.08, 3.22, 0.03], [-0.08, 0.05, 2.9]]}, {"site": "O1", "mean": -2.21, "tensor": [[-2.05, 0, 0], [0, -2.05, 0], [0, 0, -2.52]]}, {"site": "O2", "mean": -2.06, "tensor": [[-2.07, 0, 0], [0, -2.07, 0], [0, 0, -2.04]]}, {"site": "O3", "mean": -2.18, "tensor": [[-1.92, 0, 0], [0, -1.92, 0], [0, 0, -2.7]]}, {"site": "O4", "mean": -2.17, "tensor": [[-1.91, 0, 0], [0, -1.91, 0], [0, 0, -2.7]]}, {"site": "O5", "mean": -2.16, "tensor": [[-2.4, 0.27, -0.15], [0.27, -2.08, 0.09], [-0.19, 0.11, -2.01]]}, {"site": "O6", "mean": -2.15, "tensor": [[-2.4, 0.28, 0.15], [0.28, -2.07, -0.09], [0.17, -0.1, -1.98]]}, {"site": "O7", "mean": -2.26, "tensor": [[-2.65, 0.44, 0.08], [0.44, -2.14, -0.05], [0.1, -0.06, -1.97]]}, {"site": "O8", "mean": -2.1, "tensor": [[-2.19, 0.07, 0.35], [0.07, -2.1, -0.2], [0.38, -0.22, -2.01]]}, {"site": "O9", "mean": -2.12, "tensor": [[-2.2, 0.08, -0.34], [0.08, -2.1, 0.2], [-0.39, 0.23, -2.07]]}], "infrared_active_frequencies_cm-1": [84, 93, 94, 128, 130, 163, 166, 174, 178, 185, 192, 206, 208, 208, 220, 247, 263, 284, 291, 294, 305, 309, 316, 329, 330, 338, 350, 369, 377, 423, 425, 434, 441, 467, 478, 484, 492, 506, 512, 551, 563, 566, 572, 591, 597, 608, 620, 656, 659, 665, 709, 722, 734, 738, 753], "permittivity_that_each_adds": [0.0, 0.41, 0.33, 0.01, 0.47, 0.0, 0.0, 0.12, 0.0, 0.01, 0.13, 0.32, 0.04, 0.02, 0.04, 0.09, 0.06, 1.1, 0.29, 0.08, 1.34, 0.39, 0.2, 0.56, 0.99, 0.34, 0.06, 0.16, 0.0, 0.0, 0.04, 0.08, 0.01, 0.45, 0.13, 0.0, 0.0, 0.0, 0.54, 0.0, 0.0, 0.01, 0.08, 0.04, 0.03, 0.26, 0.15, 0.0, 0.0, 0.0, 0.0, 0.0, 0.0, 0.0, 0.0], "other_optical_frequencies_cm-1": [45, 52, 72, 103, 109, 113, 116, 117, 123, 124, 128, 151, 160, 163, 173, 178, 198, 206, 206, 218, 219, 232, 245, 250, 258, 280, 282, 283, 283, 294, 310, 313, 315, 333, 336, 338, 338, 346, 368, 374, 416, 422, 429, 445, 467, 479, 492, 493, 495, 512, 519, 543, 543, 544, 544, 551, 562, 570, 572, 594, 596, 607, 656, 658, 665, 700, 710, 723, 733, 742, 753], "highest_polar_longitudinal_frequency_cm-1": 753}, "structure": {"cell": {"a": 5.808, "c": 23.004}, "sites": [["Ba", "2b", "1/3", "2/3", -0.0004], ["Ga", "2a", 0, 0, 0.0109], ["Ga", "2a", 0, 0, 0.2511], ["Ga", "2b", "1/3", "2/3", 0.2782], ["Ga", "2b", "1/3", "2/3", 0.4402], ["Ga", "2b", "1/3", "2/3", 0.5616], ["Ga", "2b", "1/3", "2/3", 0.7237], ["Ga", "6c", 0.1675, 0.8325, 0.8594], ["Ga", "6c", 0.169, 0.831, 0.143], ["O", "2a", 0, 0, 0.1011], ["O", "2a", 0, 0, 0.3977], ["O", "2b", "1/3", "2/3", 0.196], ["O", "2b", "1/3", "2/3", 0.8056], ["O", "6c", 0.1549, 0.8451, 0.6984], ["O", "6c", 0.1557, 0.8443, 0.3021], ["O", "6c", 0.182, 0.818, 0.502], ["O", "6c", 0.4972, 0.5028, 0.1029], ["O", "6c", 0.4977, 0.5023, 0.8991]], "relaxed_in": "r²SCAN", "starting_structure": "a calculated one from the Materials Project"}, "ground_state": {"method": "r²SCAN", "program": "dft", "energy_above_hull_meV_per_atom": 0, "magnetic_order": "none"}, "notes_on_the_results": {"notes": ["Of the 9.39 that the ions add to the mean permittivity, 1.34 comes from the vibration at 305 cm⁻¹ (kinetic energy 71% O and 29% Ga), 1.10 from that at 284 cm⁻¹ (78% O and 22% Ga) and 0.99 from that at 330 cm⁻¹ (56% O and 44% Ga). The lowest vibration that adds 0.1 or more is at 93 cm⁻¹ (74% Ga and 23% Ba), and adds 0.41. The polar vibrations' mean frequency, weighted by what each adds and taken over inverse squares, is 218 cm⁻¹.", "The lowest optical vibration's kinetic energy is 74% Ga and 25% O, and the highest one's 96% O."]}, "run_times": {"this_property": ["r²SCAN DFPT Γ-point phonons, permittivity and Born charges with their ground state (64 atoms, 16 k-points, further k-points of its own for the field's response): 14 min on 4 vCPUs (Intel Xeon 6975P-C)."]}}